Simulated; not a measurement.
{"formula": "CeWO4Cl", "space_group": "P2_1/c", "property": "each d shell's own U and V, and the gap and moments with them", "method": {"name": "linear response for U and V, starting from the crystal as relaxed in r²SCAN+U (U = 1 eV on Ce and 3 eV on W)", "program": "dft", "settings": {"element": "W"}, "run_in": "PBEsol+U+V", "in_general": "U, the repulsion within a d shell, and V, that with the ligands' p shells, come from their occupations' response to shifted levels, self-consistently in PBEsol, on the ground state's structure and magnetic order. A U belongs to its functional and orbitals, here the 2+ ions'. Gaps missed measured ones by 0.7 eV on average. A 3d oxide's valence top can be falsely O p, as in LiCoO₂. The DFT code calculates the states, their responses and each U and V. Our own scripts take means, gaps and orbitals' shares from its outputs, and the middle of any V that it gives only as a range."}, "caution": "Some of these results are doubtful; see the notes after them.", "values": {"mean_U_by_linear_response_in_eV": null, "mean_V_to_the_ligands_by_linear_response_in_eV": null, "band_gap_by_PBEsol+U+V_in_eV": null, "largest_moment_of_an_atom_by_PBEsol+U+V_in_μB": null, "d_share_of_the_valence-band_top_by_PBEsol+U+V_in_%": null}, "structure": {"cell": {"a": 19.69, "b": 5.961, "c": 7.734, "beta": 101.31}, "sites": [["Ce", "4e", 0.1049, 0.193, 0.1787], ["Ce", "4e", 0.3951, 0.6947, 0.574], ["W", "4e", 0.1776, 0.7486, 0.4875], ["W", "4e", 0.3225, 0.248, 0.8104], ["O", "4e", 0.1333, 0.0188, 0.4734], ["O", "4e", 0.1353, 0.0138, 0.91], ["O", "4e", 0.1701, 0.6854, 0.7148], ["O", "4e", 0.2321, 0.2482, 0.241], ["O", "4e", 0.2679, 0.7419, 0.0091], ["O", "4e", 0.3295, 0.1851, 0.0449], ["O", "4e", 0.3652, 0.5136, 0.2759], ["O", "4e", 0.3667, 0.5186, 0.8398], ["Cl", "4e", 0.0103, 0.734, 0.6311], ["Cl", "4e", 0.4896, 0.234, 0.1206]], "relaxed_in": "r²SCAN+U (U = 1 eV on Ce and 3 eV on W)", "starting_structure": "a measured one from the Crystallography Open Database"}, "notes_on_the_results": {"notes": ["Linear response in the DFT code, in PBEsol, gives this crystal no U. With a first guess of U, 3.4 eV on W, the lowest state that was found in this cell has moments, and a gap of under 0.3 eV or none. The f electrons of Ce have no U, which may be why. In our tests the response of a magnetic metal seldom gave a sound U."], "on_the_method": {"caveats": ["The f electrons of Ce have no U, which may be why. In our tests the response of a magnetic metal seldom gave a sound U."]}}, "run_times": {"this_calculation": ["PBEsol+U+V ground-state search (56 atoms, 4 k-points, spin-polarised): 13 min on 60 vCPUs (AMD EPYC)."]}}